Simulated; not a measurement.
{"formula": "W7Cr", "space_group": "R-3m", "property": "optical response and colour of a metal", "method": {"name": "r²SCAN", "program": "dft", "known_error": "In our tests on 21 metals, its reflectance near 633 nm missed the measured one by 4 percentage points in the median, but by 19 to 28 in copper, TiN and AuAl₂, and in an earlier test by 38 in VN."}, "notes": ["The spectrum is that of independent particles, without local fields or spin–orbit coupling. The free electrons' damping isn't calculated, but taken as 0.1 eV. The transitions between bands are smeared by 0.1 eV, and their lifetimes, which would smooth peaks and dips, are left out.", "A reflectance is a flat surface's at normal incidence, and the colour is that of its mirror reflection in daylight. They and ε are means over polarisations. The film is free-standing and has that mean ε, and the sunlight is AM1.5G. The sphere is far smaller than the wavelength, and a value for a range is a mean over photon energy.", "The lowest plasmon is taken as the first energy at which ε₁ rises through zero with an ε₂ under 2, or under 5 if that zero is sharp. The strongest peak of energy loss can lie far higher. Over 8 eV ε₁ often grazes zero, so the plasmon can be many eV wide, and another zero could have counted. Its energy hasn't been tested against measurement.", "The remaining notes are on the crystal's structure and ground state.", "r²SCAN puts the magnetic metals Cr, Fe and Co too low in energy beside many of their compounds, so one that has been made can seem unstable, most of all where that element is among its competing phases."], "structure": {"cell": {"a": 8.861, "c": 10.887}, "sites": [["W", "6c", 0, 0, 0.1271], ["W", "18h", 0.1649, 0.8351, 0.4578], ["W", "18h", 0.1652, 0.8348, 0.7076], ["Cr", "6c", 0, 0, 0.3756]], "relaxed_in": "r²SCAN", "starting_structure": "a calculated one from the Alexandria database"}, "values": {"unscreened_plasma_energy_of_free_electrons_eV": 6.44, "polarisation_of_plasmon_and_onset": "none, as they are those of the mean ε", "lowest_plasmon_eV": 10.48, "interband_onset_eV": null, "reflectance_percent": {"450 nm": 54, "550 nm": 57, "633 nm": 57, "650 nm": 57}, "permittivity_at_633_nm": {"ε1": 3.6, "ε2": 28}, "interband_ε2": {"0.5 eV": 36, "0.75 eV": 31, "1 eV": 23, "1.25 eV": 22, "1.5 eV": 26, "2 eV": 28, "3 eV": 21, "5 eV": 21}, "colour_CIELAB": {"L*": 80, "a*": 0, "b*": 2, "C*": 2}, "sunlight_absorbed_by_an_opaque_piece_percent": 38, "daylight_through_a_10_nm_film_percent": 16, "width_of_hyperbolic_range_eV": 0.0, "absorption_of_a_small_sphere_in_water_um2_per_um3": {"400 to 700 nm": 10, "700 to 1350 nm": 4.9}, "mean_interband_ε2_from_800_to_2500_nm": 26}, "ground_state": {"method": "r²SCAN", "program": "dft", "energy_above_hull_meV_per_atom": 74, "magnetic_order": "none"}, "notes_on_the_results": {"notes": ["The free electrons' plasma energy is 6.44 eV (6.4 across c and 6.5 along c). The mean ε₁ first rises through zero at 1.36 eV, but with an ε₂ of 25 that is too damped to count as a plasmon. The lowest zero that is sharp, or has little loss, is the plasmon at 10.48 eV.", "Up to 8 eV, the mean ε₂ of the transitions between bands has local peaks of 28 at 1.8 eV and 22 at 5.4 eV. It is already over 1 at 0.3 eV, the lowest energy that is looked at, so no onset is given. A clear window, in which it stays under 1 just above the plasmon, is looked for only where the plasmon lies under 5 eV.", "The absorption of a small sphere of it in water has no strong, clear peak between 0.5 and 5 eV, but rises to 24 μm² per μm³ by 5 eV. The sphere's plasmon needs ε₁ near −3.5 and a small ε₂.", "From 4.96 eV to 5.12 eV, ε₁ is negative for one polarisation and positive for another. But to count as hyperbolic it has to be larger in size than ε₂ in both, and no such range is 0.05 eV wide. Within that stretch it comes nearest at 5.05 eV, where ε is −0.64 + 21i across c and 0.74 + 22i along c."]}, "run_times": {"this_property": ["r²SCAN single point with independent-particle optics (16 atoms, 256 k-points, 269 bands, k·p interpolation between the k-points): 8.9 min on 4 vCPUs (Intel Xeon)."]}}